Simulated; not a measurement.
{"property": "XPS core-level shifts at a defect", "host": "diamond", "formula": "C", "space_group": "Fd-3m", "defect": "Mg on a site of C next to an interstitial H", "symbol": "Mg_C–H_i(-1)", "charge": -1, "series": ["Core-level shifts of Mg in diamond", "Core-level shifts of the host's atoms around a guest on a site of C next to an interstitial H in diamond"], "method": "Every value is calculated by DFT, and not measured, in the plane-wave PAW program VASP 6.6.1. The cell has 216 sites, on a lattice from r²SCAN in our DFT code, with one mean-value k-point, a cutoff of 410 eV and the PAW files C, H and Mg_GW. The start is the lowest state of this charge in an earlier search of many sites, shapes and spins, in r²SCAN and HSE06. Its relaxation is in the meta-GGA r²SCAN, as a closed shell. That state's bonds, charges and core levels are used to choose at most three atoms, within 5.5 Å of the defect. On that structure, r²SCAN, the screened hybrid HSE06 and the GGA PBEsol give each one's binding energy as the difference of two total energies (ΔSCF), without and with a whole core hole. Its electron leaves the cell, the valence electrons relax, and the atoms and the other core electrons are held. The hole has no spin, and there is no spin–orbit coupling. Such an energy holds a constant of the PAW file, so only its shift is given, from a reference in the same supercell. Our own code aligns each cell with the perfect one by its far atoms' core levels, and takes out the potential of a charged defect's images, as Kumagai and Oba's point charges (Phys. Rev. B 89, 195205) in the crystal's calculated static permittivity. The warm-ups start from neutral atoms' density, which in a charged cell draws a harmless warning from VASP's mixer (BRMIX).", "definitions": "A positive shift is to a higher binding energy. It's that between two peaks of one sample, with one Fermi level, in the limit of few defects. A defect that moves the Fermi level also moves all the peaks together, which isn't counted. A charged defect's own potential is counted, with no screening by free carriers or by a nearby defect of the other sign. The initial-state part is from the Kohn–Sham core level in the ground state, and the screening part is the rest, which is negative where the electrons screen the hole better than at the reference. The final state is the one that an SCF with a closed shell reached, and there are no satellites, widths or intensities. Few atoms lie beside a dilute defect, so a shift doesn't show that its peak could be seen. A small v is a vacancy.", "lab_check": "This method missed its lab check, whose mark was a mean miss of 25%. On 36 shifts of a host's atom with one or two known bonds changed, r²SCAN's mean miss was 0.63 eV, or 56% of the measured shifts' mean size (59% in HSE06 and 52% in PBEsol). Of the 34 that were measured at 0.3 eV or more, it gave 33 the right sign and 1 almost no shift, but it gave the smaller shift of Si–H in silicon the wrong sign. All are lines of O, C, Si, Ge or As, so no metal's line was checked, and none was measured at a lone defect in a bulk crystal. They are of the same bond at a surface, at an interface or in a film, where its strain, screening and charge differ. Our shift was too large in 13 of the 14 where our defect was charged (mostly O–H), and too small in 15 of the 22 where it was neutral. On 6 shifts between two forms of a guest, mostly in heavily doped or implanted samples, r²SCAN's mean miss was 2.55 eV (89%), with every sign right. Most of that miss is from two shifts in SiO₂ between forms of opposite charge, which it made about 2.5 times too large.", "known_error": "In our tests in r²SCAN, a cell about twice as large moved 35 shifts at 16 charged defects by a mean 0.02 eV (1.5% of their mean size) and at most 0.08, and 12 shifts at 6 neutral ones by a mean 0.04 eV (6%) and at most 0.15, at a deep defect in silicon. A cutoff of 600 eV with harder PAW files for the light elements moved 20 shifts by a mean 0.01 eV (0.7%). Like atoms' core levels in the perfect cells differ by up to 0.04 eV, and mostly by under 0.01, so a shift of under 0.1 eV means little. Searching 61 defects again, with three times the random moves, found a lower state at 7 of their 183 stable charges (4%).", "notes": ["A list of an atom's neighbours stops at twelve or fourteen, and may skip mere contacts, so more atoms can lie within its range of lengths.", "H has no core level.", "With one k-point, atoms that should be alike beside a deep defect in silicon can differ in their places and shifts, and the most shifted of them is the one given. This host has shown the same error.", "In our test on one pair of gas molecules, the frozen core of this PAW file for Mg made the Mg 2p shift 13% larger than all-electron ΔSCF's in PySCF."], "lines": [{"line": "Mg 2p", "atom": "Mg2", "which": "the defect's own Mg", "neighbours_in_r²SCAN": "1 H at 1.56 Å and 10 C at 1.78 to 2.51 Å", "against": "the line of Mg_C(-2) in the same crystal", "shift_eV": {"r²SCAN": 2.61, "HSE06": 2.67, "PBEsol": 2.52}, "agreement_between_methods": "The three methods agree on the sign. They span 0.15 eV, or 6% of their mean size.", "parts_in_r²SCAN_eV": {"initial_state": 2.49, "screening": 0.12}, "alignment_and_images_included_in_r²SCAN_eV": 0.64, "reference_sites_in_r²SCAN": [{"neighbours": "14 C at 1.83 to 2.56 Å"}]}, {"line": "C 1s", "atom": "C4", "which": "the C whose bonds the defect changes most, or one of several such, which is on or near a site of its own, 1.8 Å from the nearest part of the defect", "neighbours_in_r²SCAN": "3 C at 1.46 to 1.53 Å and 1 Mg at 1.78 Å", "against": "the line of C in the perfect crystal", "shift_eV": {"r²SCAN": -3.87, "HSE06": -3.97, "PBEsol": -3.74}, "agreement_between_methods": "The three methods agree on the sign. They span 0.23 eV, or 6% of their mean size.", "parts_in_r²SCAN_eV": {"initial_state": -3.96, "screening": 0.09}, "alignment_and_images_included_in_r²SCAN_eV": -0.58, "reference_sites_in_r²SCAN": [{"neighbours": "4 C at 1.54 Å"}]}], "structure_in_r²SCAN": {"shape": "One H lies between the sites, with 1 C at 1.03 Å. One Mg lies 0.81 Å from a 4-fold site of C, with 1 H at 1.56 Å and 10 C at 1.78 to 2.51 Å. Those two atoms are 1.56 Å apart.", "largest_force_eV_per_Å": 0.02, "triplet_above_the_closed_shell_at_this_structure_and_k_point_eV": 3.45, "nearest_and_most_shifted_atoms": {"columns": "atom, x, y and z (Å from the defect's middle), and initial-state shift (eV; C 1s and Mg 2p) from its own site in the perfect crystal, or for one of the defect's own atoms from its reference", "rows": ["H1 0.370 -0.370 0.578 –", "Mg2 -0.369 0.370 -0.578 +2.49", "C3 1.055 -1.055 0.925 -1.77", "C4 1.215 0.976 -1.126 -3.96", "C5 -0.975 -1.215 -1.125 -3.96", "C6 -0.953 0.953 1.031 -3.72", "C7 0.088 -1.891 1.737 -0.80", "C8 1.891 -0.087 1.737 -0.80", "C9 0.160 1.759 -1.913 -0.48", "C10 -1.759 -0.161 -1.913 -0.48", "C11 -1.747 1.748 -0.007 -0.46", "C12 1.857 -1.856 -0.080 -0.68", "C13 -0.800 0.800 -2.770 -0.25", "C14 -0.798 2.611 -0.959 -0.28", "C15 -2.611 0.798 -0.959 -0.28", "C16 -0.814 -0.969 2.604 -0.72", "C17 0.052 -1.911 -1.897 -1.06", "C18 1.911 -0.052 -1.898 -1.06", "C19 -1.740 -1.914 -0.097 -1.06", "C20 1.914 1.740 -0.097 -1.06"]}, "references": {"Mg_C(-2)": "One Mg lies on a 4-fold site of C, with 12 C at 1.83 to 2.56 Å."}, "primitive_cell_Å": ["0.0000 1.7799 -1.7799", "-1.7799 -1.7799 0.0000", "0.0000 1.7799 1.7799"], "supercell_matrix": [[-3, 0, 3], [-3, 0, -3], [-3, -6, -3]], "nearest_image_Å": 10.7}, "run_times": ["r²SCAN relaxation in VASP, with core levels and a triplet's single point, 2 runs (216 to 217 atoms): 443 to 525 s each on 16 vCPUs (AMD EPYC).", "r²SCAN relaxation of the perfect cell in VASP, with core levels and Bader charges (216 atoms): 156 s on 16 vCPUs (AMD EPYC).", "r²SCAN single point in VASP, and its Bader charges in critic2 (216 atoms): 141 s on 16 vCPUs (AMD EPYC).", "r²SCAN single points without a core hole and with each, in VASP, from a semilocal warm-up, 3 runs (216 to 217 atoms): 201 to 690 s each on 16 vCPUs (AMD EPYC, Intel Xeon).", "HSE06 single point without a core hole, in VASP, from a semilocal warm-up, 3 runs (216 to 217 atoms): 368 to 385 s each on 16 vCPUs (AMD EPYC).", "HSE06 single point with a core hole, in VASP, from a semilocal warm-up, 4 runs (216 to 217 atoms): 248 to 320 s each on 16 vCPUs (AMD EPYC, Intel Xeon).", "PBEsol single points without a core hole and with each, in VASP, from a semilocal warm-up, 3 runs (216 to 217 atoms): 91 to 156 s each on 16 vCPUs (AMD EPYC, Intel Xeon).", "PBEsol single point without a core hole, in VASP, from a semilocal warm-up (216 atoms): 80 s on 16 vCPUs (AMD EPYC)."]}